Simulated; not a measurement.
{"formula": "NaLaBr4", "space_group": "P2/c", "property": "electric field gradients and quadrupole couplings", "method": {"name": "r²SCAN+rVV10", "program": "dft", "known_error": "In our tests on 74 crystals, 83 quadrupole couplings of various elements lay typically 10% from the measured ones, and within 25% four times in five, though small ones can be far off."}, "notes": ["The gradients are for atoms at rest. Vzz is the tensor's principal value of largest size. A coupling is the size of eQVzz/h, for the isotope's tabulated quadrupole moment Q (Stone, IAEA, INDC(NDS)-0833, 2021). A site's number counts its element's sites in the structure's order.", "The remaining notes are on the crystal's structure and ground state.", "The gap of a halide in r²SCAN+rVV10 is typically 25 to 35% too narrow, by our tests."], "structure": {"cell": {"a": 6.821, "b": 8.09, "c": 7.308, "beta": 88.61}, "sites": [["Na", "2e", 0, 0.1458, 0.25], ["La", "2f", 0.5, 0.6766, 0.25], ["Br", "4g", 0.2427, 0.1032, 0.5658], ["Br", "4g", 0.2584, 0.4013, 0.082]], "relaxed_in": "r²SCAN+rVV10", "starting_structure": "a calculated one, made by putting other elements into a structure from the Materials Project or the Crystallography Open Database and relaxing it with the learned potential PET-OMat"}, "values": {"sites": {"Na": {"Vzz_1e21_V_per_m2": -0.21, "asymmetry": 0.41, "isotope": "23Na", "quadrupole_coupling_size_MHz": 0.531, "highest_NQR_line_MHz": 0.273}, "La": {"Vzz_1e21_V_per_m2": -5.31, "asymmetry": 0.23, "isotope": "139La", "quadrupole_coupling_size_MHz": 26.4, "highest_NQR_line_MHz": 5.63}, "Br1": {"Vzz_1e21_V_per_m2": 6.49, "asymmetry": 0.59, "Vzz_axis": "towards a neighbouring La", "isotope": "79Br", "quadrupole_coupling_size_MHz": 48.4, "highest_NQR_line_MHz": 25.6}, "Br2": {"Vzz_1e21_V_per_m2": -9.51, "asymmetry": 0.07, "Vzz_axis": "at 72° to its shortest bond (to Na)", "isotope": "79Br", "quadrupole_coupling_size_MHz": 71.0, "highest_NQR_line_MHz": 35.5}}}, "ground_state": {"method": "r²SCAN+rVV10", "program": "dft", "energy_above_hull_meV_per_atom": 77, "magnetic_order": "none"}, "notes_on_the_results": {"notes": ["By Löwdin's projections, Br1's p orbital along the axis of Vzz holds 1.77 electrons, and the two across it 1.88 each on average; Br2's p orbital along the axis of Vzz holds 1.88 electrons, and the two across it 1.78 each on average. These counts move charge from anions to cations, so they compare only between sites with like neighbours, and to about 0.03 electron. In our tests an imbalance of under 0.2 electron followed the gradient poorly."]}, "run_times": {"this_property": ["r²SCAN+rVV10 single point with electric field gradients (12 atoms, 96 k-points): 17 s on 16 vCPUs (Intel Xeon).", "r²SCAN+rVV10 single point (12 atoms, 96 k-points): 13 s on 16 vCPUs (Intel Xeon).", "Together these used 8.0 vCPU-minutes."]}}